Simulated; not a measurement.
{"material": "amorphous Y₂O₃", "defect": "Co in place of Y", "method": "These results are calculated by density functional theory, in the hybrid HSE06 unless a key names another functional. The film is modelled by 6 periodic cells, with no surface, which were chosen from 12 for a low energy and a wide gap. First the learned potential PET-MAD-S 1.6 quenched them from the melt at about 600 K/ps, with springs to keep hot anions from pairing. r²SCAN then aged each by keeping whichever of over 100 local disturbances lowered it, and r²SCAN+rVV10 relaxed it to zero stress. Plain r²SCAN then relaxed its atoms once more. Each site is a random Y atom of a cell. The film only relaxes about the defect, and isn't melted or annealed with it, so an impurity that was there during growth may be bonded otherwise. Our plane-wave PAW DFT code relaxed each charge at fixed volume and spin, first in r²SCAN (500 eV) from distorted starts and from the neighbouring charges' structures, and then in HSE06 (450 eV) from the best of those, at the k-point (¼, ¼, ¼), with Γ too for the band edges. Spin–orbit coupling and zero-point motion are left out. Charged cells have Kumagai and Oba's correction, and vertical levels that of Gake et al., both in our own code, with the film's dielectric constants from perturbation theory in r²SCAN, at Γ in one to three of its cells.", "known_error": "In our tests, mostly on vacancies, H and main-group guests in oxides and nitrides, a site's thermodynamic level in HSE06 moved by 0.05 eV in VASP at the same structures (root mean square), by 0.2 in a cell four times as large, and by 0.2 with 60% more starts, which moved a mean of six sites by 0.1. Most hardly moved, and a few by 1 eV or more. Those starts moved HSE06's vertical levels by 0.4 eV, and formation energies in both HSE06 and r²SCAN by 0.2, apart from two sites in Si₃N₄. Where we compared them, HSE06's gaps of such cells lay from about 1.5 eV under measured ones (SiO₂ and AlN) to about 1 over (Nb₂O₅), so whether a level near an edge is in a real film's gap isn't settled.", "check_against_measurements": "In HSE06, eleven vertical levels in amorphous oxides were 0.9 eV from measured absorption, photoemission and detrapping energies (root mean square), which misses our bar of 0.6, though an absorption also has the attraction that these leave out. The error in a change was 1.2 eV, against 2.1 for predicting none. HSE06's thermodynamic levels in two silicate glasses failed against redox potentials in melts: under 80% of pairs were in order, and changes were worse than predicting none. A melt compensates each charge and these cells don't, and the errors follow the defect's charge, by about 1 eV for each unit.", "definitions": "A level is the Fermi level at which two relaxed charges are equal in energy, whatever barrier lies between them. A vertical level keeps the atoms of its first charge, and has no attraction between electron and hole. Each method's edges are its own highest filled and lowest empty levels of the same cell with nothing added. They can be tail states, and they and the film's own traps can lie on the miscoordinated atoms that a fast quench leaves. U is the level at which a charge gains an electron less that at which it loses one. It is given only at sites where every carrier is on or beside the defect, and the spin on the Co changes in both steps with no bond between anions made or broken, so its mean needn't be the difference of the mean levels. A carrier counts as spread if under about half of it lies in a sphere of 15 atoms' volume. So small a cell can't hold a shallow, hydrogen-like state. A state with no unpaired electron is spin-restricted. Each method has its own state of each charge, which is the lowest that it found, except that one with a spread carrier has to be 0.7 eV lower to count, and one with a carrier trapped elsewhere 0.5 eV. Charges that weren't tried can be lower, as the film itself can trap further carriers. A bond is any contact within 0.45 Å of the covalent radii's sum that no third atom bridges at over 80°. Formation energies have the Fermi level at the method's own valence edge, and exchange atoms with fcc Co and hcp Y. They leave out what the glass itself gained, where undoing the defect shows a gain. If the Co held all the change, its formal valence would be the charge plus 3. An atom's spin or share is that in its Voronoi cell.", "charges_tried": ["+1", "0", "−1", "−2"], "site": "4 of 6", "place_angstrom": [8.94, 4.13, 6.38], "bonds_of_the_Y_that_was_there_in_r2scan": "O at 2.20, O at 2.22, O at 2.24, O at 2.27, O at 2.32, O at 2.76 Å", "the_host_cells_atoms_by_number_of_bonds_in_r2scan": {"O": {"3": 7, "4": 48, "5": 8}, "Y": {"5": 6, "6": 29, "7": 7}}, "structure_before_relaxing_made_from_the_r2scan_host": {"lattice_angstrom": [[11.594, -0.158, -0.03], [-0.158, 11.712, -0.091], [-0.03, -0.091, 11.628]], "positions_angstrom": {"O1": [4.39, 6.68, 3.9], "O2": [10.88, 5.79, 2.07], "O3": [1.93, 5.05, 7.48], "O4": [9.68, 0.1, 11.37], "O5": [0.72, 8.98, 9.62], "O6": [5.37, 1.79, 9.56], "O7": [0.29, 10.9, 3.52], "O8": [0.18, 8.76, 1.19], "O9": [7.73, 2.77, 11.01], "O10": [10.01, 2.57, 5.03], "O11": [1.14, 5.57, 4.32], "O12": [6.66, 1.87, 1.87], "O13": [0.48, 2.6, 2.66], "O14": [7.68, 0.02, 6.76], "O15": [8.54, 6.79, 9.41], "O16": [3.58, 3.66, 2.06], "O17": [2.38, 5.71, 10.26], "O18": [1.54, 11.53, 9.18], "O19": [6.56, 8.72, 9.88], "O20": [8.72, 8.84, 0.97], "O21": [1.76, 1.7, 5.58], "O22": [1.97, 10.77, 6.44], "O23": [4.76, 10.24, 6.23], "O24": [10.82, 11.15, 5.95], "O25": [6.28, 10.77, 0.53], "O26": [9.21, 3.2, 2.23], "O27": [9.63, 9.56, 9.36], "O28": [0.84, 0.33, 0.73], "O29": [6.23, 0.5, 4.26], "O30": [7.48, 0.05, 9.66], "O31": [5.68, 4.64, 11.5], "O32": [7.42, 6.74, 3.65], "O33": [5.56, 7.8, 0.81], "O34": [5.82, 6.02, 9.13], "O35": [4.19, 10.88, 9.27], "O36": [10.77, 8.25, 3.87], "O37": [3.43, 8.11, 9.63], "O38": [5.31, 9.52, 3.33], "O39": [3.22, 0.29, 3.03], "O40": [2.27, 8.83, 3.68], "O41": [8.28, 9.53, 3.79], "O42": [7.39, 3.72, 4.83], "O43": [11.19, 6.35, 10.61], "O44": [7.76, 6.03, 6.47], "O45": [10.81, 8.04, 6.69], "O46": [4.17, 4.03, 8.59], "O47": [10.67, 3.0, 10.52], "O48": [2.32, 2.97, 11.19], "O49": [10.62, 0.36, 8.65], "O50": [9.75, 0.49, 2.88], "O51": [7.94, 8.93, 6.53], "O52": [10.19, 5.5, 5.2], "O53": [8.29, 3.45, 8.44], "O54": [8.42, 5.64, 0.22], "O55": [2.51, 6.45, 1.53], "O56": [10.79, 5.18, 8.13], "O57": [5.07, 7.06, 6.66], "O58": [4.27, 4.22, 5.29], "O59": [1.73, 2.42, 8.47], "O60": [4.15, 0.89, 0.37], "O61": [2.11, 7.94, 6.68], "O62": [3.02, 9.3, 0.65], "O63": [4.23, 1.31, 7.05], "Y64": [3.68, 6.21, 8.37], "Y65": [5.33, 0.02, 2.38], "Y66": [9.11, 1.6, 9.6], "Y67": [3.55, 0.23, 5.35], "Y68": [3.92, 8.02, 2.21], "Y69": [0.77, 7.26, 2.89], "Y70": [1.0, 4.16, 9.49], "Y71": [9.22, 10.59, 7.34], "Y72": [4.72, 9.48, 10.86], "Y73": [3.13, 3.23, 6.86], "Y74": [3.54, 4.79, 0.21], "Y75": [6.14, 3.82, 9.36], "Y76": [6.92, 7.51, 7.88], "Y77": [3.85, 8.34, 5.41], "Y78": [7.03, 8.42, 2.4], "Y79": [6.1, 5.54, 5.08], "Y80": [0.47, 6.19, 6.41], "Y81": [2.49, 9.68, 8.36], "Y82": [11.37, 10.82, 10.29], "Y83": [10.52, 1.73, 1.11], "Y84": [9.99, 10.01, 2.58], "Y85": [6.73, 6.69, 10.93], "Y86": [9.45, 4.77, 9.9], "Y87": [1.67, 7.62, 11.09], "Y88": [0.85, 0.73, 7.45], "Y89": [3.23, 1.34, 9.87], "Y90": [10.04, 7.06, 0.66], "Y91": [11.47, 1.03, 4.34], "Y92": [8.06, 10.09, 10.83], "Y93": [10.78, 4.19, 3.5], "Y94": [8.01, 1.88, 3.8], "Y95": [0.48, 9.55, 5.36], "Y96": [1.67, 10.49, 1.93], "Y97": [2.44, 1.93, 1.51], "Y98": [6.29, 1.05, 11.37], "Y99": [6.71, 10.37, 5.14], "Y100": [7.39, 3.91, 1.21], "Y101": [3.11, 4.91, 3.69], "Y102": [10.52, 7.62, 8.84], "Y103": [9.03, 7.47, 5.1], "Y104": [5.82, 0.15, 8.03], "Co105": [8.94, 4.13, 6.38]}}, "gap_in_hse06_ev": 5.15, "gap_in_r2scan_ev": 4.18, "levels": [{"charges": "+1/0", "above_valence_edge_in_hse06_ev": 0.92, "below_conduction_edge_in_hse06_ev": 4.23, "above_valence_edge_in_r2scan_ev": 0.68}, {"charges": "0/−1", "above_valence_edge_in_hse06_ev": 2.22, "below_conduction_edge_in_hse06_ev": 2.93, "above_valence_edge_in_r2scan_ev": 1.78}, {"charges": "−1/−2", "above_valence_edge_in_hse06_ev": 4.13, "below_conduction_edge_in_hse06_ev": 1.03, "above_valence_edge_in_r2scan_ev": 3.2}], "vertical_levels": [{"from_charge": "+1", "to_charge": "0", "above_valence_edge_in_hse06_ev": 2.14, "below_conduction_edge_in_hse06_ev": 3.01}, {"from_charge": "0", "to_charge": "+1", "above_valence_edge_in_hse06_ev": -0.34, "below_conduction_edge_in_hse06_ev": 5.49, "notes_on_hse06": ["Here it lies within the valence band."]}, {"from_charge": "0", "to_charge": "−1", "above_valence_edge_in_hse06_ev": 3.57, "below_conduction_edge_in_hse06_ev": 1.58}, {"from_charge": "−1", "to_charge": "0", "above_valence_edge_in_hse06_ev": 0.93, "below_conduction_edge_in_hse06_ev": 4.22}, {"from_charge": "−2", "to_charge": "−1", "above_valence_edge_in_hse06_ev": 2.8, "below_conduction_edge_in_hse06_ev": 2.35}], "u_by_charge_in_hse06_ev": {"0": 1.3, "−1": 1.9}, "states_in_hse06": [{"charge": "+1", "unpaired_electrons": 5, "carriers": "on or beside the defect", "lowest_of_the_charges_tried_at_fermi_levels": "below 0.92 eV", "formation_energy_in_r2scan_ev": 6.71, "correction_included_in_hse06_ev": 0.0, "bonds_of_the_added_Co": "O at 1.75, O at 1.80, O at 1.85, O at 1.90 Å", "atoms_with_most_spin": [{"atom": "Co105", "spin": 3.33}, {"atom": "O42", "spin": 0.63, "from_the_added_atom_angstrom": 1.8, "bonds": "Co at 1.75, Y at 2.45, Y at 2.50 Å"}, {"atom": "O44", "spin": 0.4, "from_the_added_atom_angstrom": 1.8, "bonds": "Co at 1.80, Y at 2.27, Y at 2.35, Y at 2.44 Å"}, {"atom": "O52", "spin": 0.31, "from_the_added_atom_angstrom": 1.8, "bonds": "Co at 1.85, Y at 2.33, Y at 2.42, Y at 2.44 Å"}], "other_minima": [{"uncorrected_energy_over_this_in_hse06_ev": 0.15, "unpaired_electrons": 3}, {"uncorrected_energy_over_this_in_hse06_ev": 0.22, "unpaired_electrons": 3}, {"uncorrected_energy_over_this_in_hse06_ev": 0.5, "unpaired_electrons": 1}], "unpaired_electrons_tried_in_either_method": [1, 3, 5], "starts": {"HSE06": 6, "r²SCAN": 27}, "largest_force_ev_per_angstrom": 0.031, "relaxed_positions_of_atoms_that_moved_over_0.15_angstrom": {"O1": [4.27, 6.66, 4.0], "O2": [10.73, 5.83, 2.25], "O3": [2.08, 4.96, 7.47], "O6": [5.2, 2.04, 9.41], "O9": [7.74, 2.91, 10.74], "O10": [10.02, 2.39, 4.82], "O11": [1.0, 5.54, 4.39], "O12": [6.67, 1.92, 1.69], "O25": [6.22, 10.9, 0.41], "O29": [6.53, 0.4, 4.06], "O32": [7.34, 6.63, 3.89], "O34": [5.73, 6.14, 9.23], "O41": [8.28, 9.37, 3.86], "O42": [7.51, 3.7, 5.22], "O43": [11.17, 6.46, 10.74], "O44": [7.7, 5.97, 6.66], "O46": [4.91, 4.45, 7.47], "O52": [10.0, 5.23, 5.53], "O53": [8.43, 3.65, 8.13], "O56": [11.09, 5.35, 8.37], "O57": [5.14, 7.22, 6.68], "O58": [4.21, 4.01, 4.91], "O59": [1.96, 2.4, 8.42], "O61": [2.25, 7.83, 6.84], "O63": [4.38, 1.31, 6.75], "Y64": [3.68, 6.33, 8.26], "Y73": [3.31, 3.2, 6.72], "Y75": [6.22, 3.97, 9.08], "Y76": [6.91, 7.62, 8.0], "Y78": [7.01, 8.24, 2.54], "Y79": [5.81, 5.45, 5.36], "Y80": [0.5, 6.11, 6.54], "Y94": [8.19, 1.82, 3.72], "Y98": [6.22, 1.19, 11.19], "Y100": [7.44, 3.9, 1.05], "Y101": [2.97, 4.94, 3.58], "Co105": [8.58, 4.42, 6.4]}}, {"charge": "0", "unpaired_electrons": 4, "carriers": "on or beside the defect", "lowest_of_the_charges_tried_at_fermi_levels": "above 0.92 eV and below 2.22 eV", "formation_energy_in_r2scan_ev": 7.39, "bonds_of_the_added_Co": "O at 1.78, O at 1.93, O at 2.09, O at 2.16, O at 2.17 Å", "atoms_with_most_spin": [{"atom": "Co105", "spin": 3.13}, {"atom": "O42", "spin": 0.37, "from_the_added_atom_angstrom": 1.8, "bonds": "Co at 1.78, Y at 2.28, Y at 2.31 Å"}, {"atom": "O52", "spin": 0.17, "from_the_added_atom_angstrom": 1.9, "bonds": "Co at 1.93, Y at 2.26, Y at 2.34, Y at 2.44 Å"}, {"atom": "O44", "spin": 0.1, "from_the_added_atom_angstrom": 2.2, "bonds": "Co at 2.16, Y at 2.22, Y at 2.54, Y at 2.54, Y at 2.78 Å"}], "other_minima": [{"uncorrected_energy_over_this_in_hse06_ev": 0.21, "unpaired_electrons": 2}, {"uncorrected_energy_over_this_in_hse06_ev": 0.28, "unpaired_electrons": 2}, {"uncorrected_energy_over_this_in_hse06_ev": 0.55, "unpaired_electrons": 2}], "unpaired_electrons_tried_in_either_method": [0, 2, 4], "starts": {"HSE06": 7, "r²SCAN": 23}, "largest_force_ev_per_angstrom": 0.036, "relaxed_positions_of_atoms_that_moved_over_0.15_angstrom": {"O3": [2.1, 5.02, 7.38], "O5": [0.82, 9.07, 9.67], "O6": [5.21, 2.04, 9.39], "O8": [0.07, 8.84, 1.33], "O9": [7.75, 2.96, 10.74], "O10": [9.87, 2.53, 4.95], "O12": [6.65, 1.97, 1.73], "O14": [7.67, -0.13, 6.73], "O15": [8.71, 6.65, 9.99], "O17": [2.58, 5.69, 10.13], "O25": [6.22, 10.97, 0.38], "O29": [6.47, 0.33, 4.03], "O32": [7.34, 6.55, 4.22], "O36": [10.81, 8.11, 4.04], "O38": [5.38, 9.22, 3.49], "O41": [8.31, 9.18, 3.86], "O42": [7.36, 3.64, 5.0], "O43": [11.46, 6.55, 10.74], "O44": [8.04, 5.79, 7.08], "O45": [10.95, 8.04, 6.79], "O46": [4.89, 4.43, 7.43], "O47": [10.63, 3.27, 9.89], "O51": [8.03, 8.83, 6.64], "O52": [10.11, 5.23, 5.41], "O53": [8.32, 3.23, 7.94], "O54": [7.9, 6.12, 1.15], "O56": [11.19, 5.55, 8.21], "O57": [5.23, 7.2, 6.7], "O58": [4.19, 3.98, 4.89], "O59": [1.95, 2.46, 8.41], "O61": [2.31, 7.87, 6.78], "O63": [4.37, 1.32, 6.75], "Y64": [3.74, 6.33, 8.23], "Y65": [5.37, 0.16, 2.23], "Y66": [9.15, 1.68, 9.47], "Y73": [3.26, 3.21, 6.68], "Y75": [6.24, 3.91, 8.98], "Y78": [7.12, 7.88, 2.56], "Y79": [5.86, 5.34, 5.42], "Y83": [10.47, 1.53, 1.28], "Y84": [9.96, 9.81, 2.67], "Y85": [6.64, 6.69, 11.07], "Y86": [9.4, 4.83, 8.99], "Y90": [9.89, 7.0, 0.5], "Y98": [6.24, 1.24, 11.16], "Y99": [6.76, 10.23, 5.06], "Y100": [7.45, 3.95, 1.07], "Y101": [3.02, 4.97, 3.55], "Y102": [10.73, 7.71, 8.98], "Y103": [9.06, 7.33, 5.32], "Co105": [8.74, 4.03, 6.05]}}, {"charge": "−1", "unpaired_electrons": 3, "carriers": "on or beside the defect", "lowest_of_the_charges_tried_at_fermi_levels": "above 2.22 eV and below 4.13 eV", "formation_energy_in_r2scan_ev": 9.17, "correction_included_in_hse06_ev": 0.15, "bonds_of_the_added_Co": "O at 1.95, O at 2.06, O at 2.06, O at 2.15 Å", "atoms_with_most_spin": [{"atom": "Co105", "spin": 2.72}], "unpaired_electrons_tried_in_either_method": [1, 3], "starts": {"HSE06": 2, "r²SCAN": 25}, "largest_force_ev_per_angstrom": 0.01, "relaxed_positions_of_atoms_that_moved_over_0.15_angstrom": {"O3": [2.09, 5.04, 7.37], "O5": [0.84, 9.09, 9.68], "O6": [5.19, 2.03, 9.43], "O8": [0.09, 8.84, 1.35], "O9": [7.72, 2.89, 10.83], "O10": [9.9, 2.45, 4.94], "O15": [8.76, 6.62, 10.04], "O17": [2.59, 5.69, 10.13], "O25": [6.23, 10.94, 0.4], "O29": [6.39, 0.34, 4.08], "O32": [7.33, 6.58, 4.26], "O36": [10.83, 8.08, 4.07], "O38": [5.38, 9.26, 3.46], "O41": [8.3, 9.19, 3.86], "O43": [11.5, 6.57, 10.76], "O44": [8.05, 5.96, 7.13], "O45": [10.92, 8.08, 6.82], "O46": [4.89, 4.41, 7.49], "O47": [10.57, 3.35, 9.77], "O50": [9.69, 0.32, 2.91], "O52": [10.17, 5.25, 5.43], "O53": [8.18, 3.23, 8.01], "O54": [7.89, 6.1, 1.19], "O56": [11.24, 5.63, 8.22], "O57": [5.19, 7.19, 6.7], "O58": [4.19, 3.99, 4.93], "O59": [1.93, 2.49, 8.43], "O61": [2.27, 7.92, 6.72], "O63": [4.36, 1.33, 6.79], "Y64": [3.74, 6.31, 8.23], "Y66": [9.13, 1.73, 9.49], "Y70": [1.03, 4.27, 9.38], "Y73": [3.25, 3.22, 6.7], "Y75": [6.21, 3.9, 9.07], "Y78": [7.13, 7.87, 2.58], "Y79": [5.95, 5.25, 5.43], "Y83": [10.45, 1.51, 1.31], "Y84": [9.97, 9.78, 2.68], "Y85": [6.68, 6.69, 11.08], "Y86": [9.34, 4.92, 8.78], "Y87": [1.83, 7.62, 11.08], "Y90": [9.9, 6.95, 0.5], "Y98": [6.23, 1.21, 11.2], "Y99": [6.76, 10.24, 5.07], "Y101": [3.05, 4.98, 3.55], "Y102": [10.75, 7.73, 9.0], "Y103": [9.05, 7.28, 5.39], "Co105": [8.82, 3.82, 6.04]}}, {"charge": "−2", "unpaired_electrons": 2, "carriers": "on or beside the defect", "lowest_of_the_charges_tried_at_fermi_levels": "above 4.13 eV", "formation_energy_in_r2scan_ev": 12.37, "correction_included_in_hse06_ev": 0.45, "bonds_of_the_added_Co": "O at 1.96, O at 2.08, O at 2.11, O at 2.29, Y at 2.96 Å", "atoms_with_most_spin": [{"atom": "Co105", "spin": 1.94}], "other_minima": [{"uncorrected_energy_over_this_in_hse06_ev": 0.11, "unpaired_electrons": 2}], "unpaired_electrons_tried_in_either_method": [0, 2, 4], "starts": {"HSE06": 3, "r²SCAN": 27}, "largest_force_ev_per_angstrom": 0.017, "relaxed_positions_of_atoms_that_moved_over_0.15_angstrom": {"O3": [2.01, 5.18, 7.33], "O10": [9.88, 2.55, 4.8], "O14": [7.63, -0.15, 6.76], "O15": [8.63, 6.55, 9.47], "O22": [1.89, 10.9, 6.51], "O23": [4.68, 10.24, 6.04], "O26": [9.29, 3.13, 2.03], "O29": [6.39, 0.38, 4.18], "O32": [7.37, 6.85, 3.94], "O36": [10.89, 8.2, 3.95], "O38": [5.44, 9.42, 3.22], "O41": [8.36, 9.39, 3.76], "O42": [7.19, 3.86, 3.97], "O43": [11.42, 6.51, 10.62], "O44": [7.85, 5.88, 6.59], "O45": [10.76, 8.24, 6.74], "O46": [4.06, 3.99, 8.7], "O47": [10.39, 3.43, 9.51], "O48": [2.19, 2.96, 11.29], "O53": [7.78, 3.08, 8.27], "O54": [7.99, 6.08, 0.98], "O56": [11.1, 5.66, 8.0], "O59": [1.63, 2.56, 8.48], "O61": [2.05, 8.11, 6.51], "Y66": [9.0, 1.77, 9.57], "Y70": [0.81, 4.46, 9.31], "Y78": [7.18, 8.16, 2.32], "Y80": [0.56, 6.35, 6.24], "Y83": [10.52, 1.5, 1.27], "Y84": [10.08, 9.87, 2.59], "Y86": [9.13, 4.78, 8.18], "Y88": [0.76, 0.84, 7.52], "Y89": [3.12, 1.48, 9.93], "Y90": [9.97, 6.89, 0.48], "Y100": [7.34, 3.93, 1.38], "Co105": [8.79, 4.25, 5.29]}}]}